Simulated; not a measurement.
{"formula": "Fe3Ni3P2", "space_group": "C2", "property": "orbital make-up of the electronic states", "method": {"name": "r²SCAN, with Löwdin's projections of the states", "program": "our DFT code", "known_error": "In our tests on 61 crystals, our DFT code and VASP agreed within 0.05 eV on a centre and 1 point on a share nine times in ten, but another choice of orbitals often changes a share by 10 to 60% of itself, and typically moves a centre by 0.1 eV, or by 0.3 for an early metal's d and 0.7 for a metal's p."}, "notes": ["Our DFT code projects the states on free atoms' orbitals, made orthogonal by Löwdin's method, and our own script averages over energy, so counts and shares are approximate.", "A shell's centre is the mean energy of the middle 80% of its filled states, over all its element's atoms, and its marks are the means around their 10% and 90% points. Its count includes its share of the bonds, so a formally empty shell has one too.", "Energies are from the Fermi level, and states are counted down to −12 eV, or −17 for P 3p. A shell may have gaps between its marks, so its centre is a mean and needn't be a level. Weight in a distant band can pull a mark far out, and the centre too.", "Densities of states are of both spins, and are converged to about 5%, except beside narrow peaks and in dips. Those at the Fermi level are averaged over about 0.1 eV, so beside a steep edge they take in its tail.", "The rest of the states lies in shells that aren't named, such as most elements' outer s, or in no orbital, as between the atoms. Most metals' empty p shells aren't projected on, so their neighbours' counts and shares take in part of that weight.", "The remaining notes are on the crystal's structure and ground state.", "r²SCAN puts the magnetic metals Cr, Fe and Co too low in energy beside many of their compounds, so one that has been made can seem unstable, most of all where that element is among its competing phases.", "r²SCAN can give a metal moments that are too large, or that the real one lacks, and can choose the wrong order."], "values": {"filled_shells": {"Fe 3d": {"electrons_per_atom": 6.7, "centre_eV": -2.84, "lower_mark_eV": -5.1, "upper_mark_eV": -0.8}, "Ni 3d": {"electrons_per_atom": 8.9, "centre_eV": -2.4, "lower_mark_eV": -4.6, "upper_mark_eV": -1.0}, "P 3p": {"electrons_per_atom": 3.9, "centre_eV": -5.91, "lower_mark_eV": -7.9, "upper_mark_eV": -2.2}}, "states_at_the_fermi_level_per_eV_per_atom": 0.44, "mean_states_per_eV_per_atom_in_ranges_from_the_fermi_level": {"−1.5 to 0 eV": 1.02, "−0.3 to 0 eV": 0.54, "0 to 0.3 eV": 0.41, "0 to 1.5 eV": 0.57}, "shares_at_the_fermi_level_percent": {"Fe 3d": 47, "Ni 3d": 33, "P 3p": 10, "the rest": 10}, "states_at_the_fermi_level_per_eV_per_atom_of_its_element": {"Fe 3d": 0.54, "Ni 3d": 0.38, "P 3p": 0.17}}, "structure": {"cell": {"a": 12.639, "b": 4.437, "c": 8.928, "beta": 134.71}, "sites": [["Fe", "4c", 0.0326, 0, 0.1757], ["Fe", "4c", 0.0772, 0.1934, 0.6849], ["Fe", "4c", 0.1073, 0.7536, 0.5278], ["Ni", "4c", 0.1353, 0.4531, 0.1037], ["Ni", "4c", 0.1687, 0.7139, 0.888], ["Ni", "4c", 0.2204, 0.2351, 0.5539], ["P", "4c", 0.0507, 0.4947, 0.2591], ["P", "4c", 0.2072, 0.9566, 0.1557]], "relaxed_in": "r²SCAN", "starting_structure": "a calculated one from the Materials Project"}, "ground_state": {"method": "r²SCAN", "program": "our DFT code", "energy_above_hull_meV_per_atom": 4, "magnetic_order": "antiferromagnetic"}, "notes_on_the_results": {"notes": ["Within 1.5 eV of the Fermi level the density of states, per eV and atom and averaged over about 0.1 eV, is highest (2.04) at the lower end of that range. Within 1.5 eV of the Fermi level it is lowest (0.39) at +0.25 eV."]}, "run_times": {"this_property": ["Our DFT code, r²SCAN single point with density of states (32 atoms, 243 k-points, 1,536-point k-mesh for the density of states, spin-polarised): 19 min on 16 vCPUs (Intel Xeon)."]}}